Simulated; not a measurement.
{"film": "amorphous In–Zn oxide (In:Zn = 1:1)", "defect": "one N in place of an O", "series": "N atoms in place of O in amorphous In–Zn oxide (In:Zn = 1:1), from site to site", "method": "Plane-wave PAW DFT in our DFT code, at the one k-point (¼, ¼, ¼) and at the film's own fixed lattice. r²SCAN found the structures, with the middle of a smooth cutoff at 330 eV in the searches and then at 540 eV. HSE06, DD-PBE0 and HISS are single points at those structures, at 510 eV. DD-PBE0 has 1/ε∞ = 0.248 of exact exchange, by the film's calculated ε∞, and HISS is a double range-separated hybrid. An even number of electrons was relaxed without spin, and then tested for a lower magnetic state in r²SCAN, but not in the hybrids. \"HSE06, relaxed\" is no single point, but has each structure converged again in HSE06. At each charge DFT relaxed starting structures about the site. Where a first round of those gave a form of the wanted sort, with an even number of electrons, a learned potential proposed more. The lowest form of that sort was taken, which needn't be the lowest in the cell. Where hops were searched, it then settled, step by step, into any lower minimum that it reaches with its charge kept, either over less than 0.2 eV or, if that minimum is no hop away, by a way no higher than its lowest hop. The film wasn't annealed about it. At −1 it's the ion N³⁻ at the chosen O's site, or within 2.5 Å of it. At 0 that N has one hole, and at +1 it's bonded to a neighbouring O, wherever the two then lie. A lone N with two holes, or one that is bonded to several O, wasn't searched. A single hole counts as trapped if two atoms have at least 0.45 of its spin in r²SCAN, by Hirshfeld's moments. r²SCAN tends to spread a hole, and to distort the film too little about it. It may find none where a hybrid would, and the hybrids' single points may bind one too weakly. That, or a missed form, would make the correlation energy U too low. A formation energy has the Fermi level at the same method's conduction edge, counts N from ½N₂ and O from ½O₂ at rest, and has Kumagai and Oba's correction for a charge's images. A level (q/q′) is the Fermi level at which those charges' lowest forms tie. Unless they say otherwise, levels are counted from the same method's conduction edge in the perfect cell, with its atoms at rest, so a positive one is in the band. The valence edge is that cell's highest filled level, and a level under it means that the holes would rather be in the band. Two charges' forms may lie at different places, and what is calculated from both then includes the energy of that move. The edges are from a 2×2×2 mesh through Γ. Electrons that spread over more than a quarter of the atoms are the band's, and give no value. Atoms' charges and spins, lengths and harmonic wavenumbers are r²SCAN's, the last with all but the defect's own atoms held. A free energy adds the ideal gases, those atoms' modes and an O₂'s spin states, less the chosen O's three modes for each O of the film that those atoms include or replace, and no other change in the film's vibrations or edges. To see whether the glass itself had relaxed, each of r²SCAN's forms was undone and relaxed, which can miss a gain. A form one hop away wasn't, and may include one. It's the end of a hop that was recorded, and others may end lower. In, Ga and Zn count as bonded to O, F or N within 2.65, 2.35 and 2.5 Å, and to Cl within 0.35 more. Two anions are bonded within 2.1 Å, or 2.3 with Cl. A metal's count of O leaves out an added O₂. Its bond to O is broken or made if it passes that length by 0.15 Å on both sides. Coordinates are in Å from the middle of the defect's anions, or from the O that has most of a lone hole, as are a form's distances to the chosen site and to other forms. The film's change leaves out any atom that is added or taken out, with its bonds.", "film's_making": "The film is modelled by 7 cubic, periodic and stoichiometric cells of 162 atoms, with no surface and no hydrogen of their own. A learned potential cooled each from a melt, at 10 K/ps from 1,900 to 700 K, at no pressure. 5 more of this film's cells were dropped for beginning to crystallise. r²SCAN relaxed the cells to zero pressure, though a cube keeps a shear stress of about 1 GPa, and aged them: it put a vacancy (neutral, and +2) or a proton at each O, or a hydride beside each metal atom, relaxed, undid that and relaxed again, and kept any form that was over 0.04 eV lower with no O–O or metal–metal bond. A wider search can still find lower ones. A sputtered or ALD film isn't made so, and its structure may differ.", "known_errors": "At 30 sites of ten such defects in three compositions, r²SCAN's search was repeated with up to twice the starts and other random shakes. Of their 55 forms, 51 kept their energy within 0.05 eV. The other four differed by 0.3 to 0.5 eV (20 to 35% of r²SCAN's mean gap), two each way, so a search can miss a lower form. In cells four times as large, relaxed again in r²SCAN at the lower cutoff and with no new search, 55 formation energies moved by 0.13 eV, and 39 levels by 0.12 (root mean squares; both about 9% of that gap). Those of charged added O, of two holes and of two trapped electrons moved by up to 0.5. At the same structures, 16 r²SCAN levels differed in VASP by 0.04 eV, and 47 formation energies by 0.08 (root mean squares; 3 and 6% of that gap). From each method's conduction edge, 27 two-electron levels of added O, and of N, F or Cl in an O's place, lay on average 0.60 eV higher in r²SCAN than in the RPA with G₀W₀'s edge, and 0.42 higher in HSE06 (20 and 14% of G₀W₀'s gap). DD-PBE0's and HISS's differed from the RPA's by 2 and 4% of it (root mean squares).", "lab_check": "No energy or level of this defect in an amorphous film was compared with a measurement, so those and their trends with composition are unchecked. In crystals, the enthalpies of making Zn₃N₂, GaN and InN from their metals' oxides and N₂, with O₂ given off, were compared with measured ones, at 298 K and with r²SCAN's harmonic modes. HSE06's were 8% too low (0.39 eV for each N; a root mean square), which misses our bar of 0.2 eV, DD-PBE0's 8%, r²SCAN's 6% and HISS's 3%. HSE06's changes between metals were off by 22% of the measured changes, within our bar of 50%. In crystalline ZnO, the (0/−1) level's depth under the conduction edge was compared with a measured optical threshold. HSE06's was 45% too shallow (0.95 eV), which misses our bar of 0.3 eV, r²SCAN's 72%, DD-PBE0's 30% and HISS's 27%, though a threshold can overstate a level's depth. There HSE06 puts most of the neutral form's hole on N, as is observed. The level's change between oxides is unchecked. HSE06's gap of amorphous InGaZnO₄ is 21% under measured ones, and DD-PBE0's and HISS's are 8 to 9% over.", "cell": {"atoms": "In36 Zn36 O90", "side_Å": 12.81, "film's_density_g/cm³": 6.32}, "site": "cell 7, site 131 (In3Zn), an O that was chosen at random, apart from its cell's others", "that_O_in_the_perfect_film": {"its_metals_(and_how_many_O_each_has)": "Zn at 1.93 Å (4 O), In at 2.11 Å (6 O), In at 2.13 Å (6 O), In at 2.62 Å (6 O)", "Bader_charge_e": -1.31, "electron's_potential_energy_over_the_mean_at_O_eV": -0.17, "atoms_within_3.5_Å_of_it_xyz": "O 0.00 0.00 0.00; Zn -1.29 1.43 0.16; In 0.98 -0.15 1.86; In -1.09 -0.82 -1.63; In 2.06 0.55 -1.52; O 2.72 0.15 0.41; O 0.49 0.10 -2.85; O 1.30 -2.27 1.40; O -2.56 0.84 -1.26; In -0.54 -2.87 0.57; O 0.01 -2.73 -1.52; O -2.68 0.86 1.41; O -2.42 -2.19 -0.32; O -0.60 3.21 0.39; O -0.35 0.73 3.31; Zn 2.91 -1.77 0.27; O 1.88 2.60 -1.34; O 1.83 2.17 2.04"}, "cell's_gap_eV": {"r²SCAN": 0.79, "HSE06": 1.88, "DD-PBE0": 2.55, "HISS": 2.76, "HSE06, relaxed": 1.96}, "calculated_static_permittivity_in_the_correction": 14.6, "charges": [{"charge": "+1", "starting_structures": "33", "it_is": "N bonded to an O", "bonds": ["O–N at 1.528 Å"], "its_anions": [{"atom": "O", "its_metals_(and_how_many_O_each_has)": "Zn at 2.04 Å (4 O), In at 2.12 Å (5 O)", "Bader_charge_e": -0.91}, {"atom": "N", "its_metals_(and_how_many_O_each_has)": "Zn at 1.96 Å (3 O), In at 2.15 Å (4 O), In at 2.26 Å (5 O)", "Bader_charge_e": -0.91}], "from_the_chosen_site_Å": 0.95, "film's_change": {"furthest_move": "O by 1.07 Å", "move_over_0.5_Å": "1 O and 1 In", "bonds_broken": "2 In–O", "bonds_made": "1 In–O"}, "atoms_within_3.5_Å_xyz": "O 0.75 0.12 -0.06; N -0.75 -0.12 0.06; In -0.51 -0.77 2.09; Zn 1.68 -1.69 0.06; Zn -2.04 1.34 0.10; In 1.29 0.62 -2.04; In -1.87 -0.85 -1.76; O 0.35 -2.55 1.23; O 1.86 -1.59 -1.91; O -0.41 0.06 -3.08; O 1.52 -0.34 2.72; O 1.02 2.61 -1.59; O 1.09 2.45 1.97; O -0.85 -2.81 -1.74; In 2.73 1.20 1.69; In 0.64 3.36 0.23; In -1.45 -3.09 0.30", "its_own_atoms'_wavenumbers_cm⁻¹": [770, 584, 494, 454, 372, 227], "formation_energy_eV": {"r²SCAN": 5.16, "HSE06": 5.27, "DD-PBE0": 5.57, "HISS": 6.01, "HSE06, relaxed": 5.29}, "of_which_the_images'_correction_in_r²SCAN_eV": 0.11, "to_add_for_a_free_energy_eV": {"against": "1 bar of N₂ and 0.2 bar of O₂", "100 °C": -0.04}}, {"charge": "0", "starting_structures": "7, of which 1 shared their charge with a band, or had no bond to hold it and 2 spread the hole over many atoms", "its_anions": [{"atom": "N", "its_metals_(and_how_many_O_each_has)": "Zn at 1.93 Å (3 O), In at 2.12 Å (4 O), In at 2.14 Å (5 O), In at 2.61 Å (5 O)", "Bader_charge_e": -1.17, "spin": 0.75}], "atoms_with_at_least_0.1_of_the_hole's_spin": [{"atom": "N", "its_metals_(and_how_many_O_each_has)": "Zn at 1.93 Å (3 O), In at 2.12 Å (4 O), In at 2.14 Å (5 O), In at 2.61 Å (5 O)", "Bader_charge_e": -1.17, "spin": 0.75, "is_the_defect's_own_atom": true}], "from_the_chosen_site_Å": 0.41, "film's_change": {"furthest_move": "O by 0.18 Å"}, "atoms_within_3.5_Å_xyz": "N 0.00 0.00 0.00; Zn -1.00 1.65 -0.03; In 1.19 0.01 1.75; In -0.85 -0.59 -1.87; In -0.26 -2.57 0.35; O 2.80 0.42 0.17; O 1.60 -2.09 1.22; O -2.42 1.11 1.20; O -2.34 1.14 -1.47; O -2.19 -1.98 -0.54; O 0.29 -2.51 -1.77; O -1.38 -1.88 2.08; O 0.77 0.36 -3.01; In 2.46 0.85 -1.84; O -0.09 1.00 3.16; In -3.08 -0.96 1.16; Zn 3.12 -1.50 0.04; O -0.35 3.44 0.18", "formation_energy_eV": {"r²SCAN": 4.58, "HSE06": 4.64, "DD-PBE0": 4.64, "HISS": 4.72, "HSE06, relaxed": 4.64}}, {"charge": "−1", "starting_structures": "25", "it_is": "a nitride ion", "its_anions": [{"atom": "N", "its_metals_(and_how_many_O_each_has)": "Zn at 1.92 Å (3 O), In at 2.08 Å (4 O), In at 2.13 Å (5 O), In at 2.31 Å (5 O)", "Bader_charge_e": -1.53}], "from_the_chosen_site_Å": 0.22, "film's_change": {"furthest_move": "O by 0.65 Å", "move_over_0.5_Å": "1 O", "bonds_broken": "1 In–O"}, "atoms_within_3.5_Å_xyz": "N 0.00 0.00 0.00; Zn -1.44 1.25 0.19; In -0.92 -1.07 -1.52; In 0.86 -0.25 1.93; In 1.88 0.46 -1.26; O 2.77 0.01 0.55; O 0.50 -0.04 -2.83; O 1.21 -2.42 1.54; In -0.65 -3.01 0.76; O -0.78 3.10 0.54; O -2.78 0.74 1.54; O -0.07 -3.05 -1.38; O 1.86 2.55 -1.18; O -2.50 -2.29 -0.16; O -2.97 1.29 -1.11; Zn 2.84 -1.90 0.44; O 1.71 2.06 2.17; O 2.60 -1.78 -1.52", "its_own_atoms'_wavenumbers_cm⁻¹": [667, 563, 362], "highest_filled_Kohn–Sham_level,_where_it's_over_the_valence_edge_and_lies_at_the_defect,_from_the_conduction_edge_eV": {"HSE06": -1.65, "DD-PBE0": -2.31, "HISS": -2.43, "HSE06, relaxed": -1.74}, "formation_energy_eV": {"r²SCAN": 4.29, "HSE06": 4.04, "DD-PBE0": 3.76, "HISS": 3.84, "HSE06, relaxed": 3.99}, "of_which_the_images'_correction_in_r²SCAN_eV": 0.1, "to_add_for_a_free_energy_eV": {"against": "1 bar of N₂ and 0.2 bar of O₂", "100 °C": -0.04}}], "between_the_charges'_forms_in_r²SCAN_Å": {"+1 and 0": 1.2, "+1 and −1": 0.9, "0 and −1": 0.6}, "levels_from_the_conduction_edge_eV": {"(+1/−1)": {"r²SCAN": -0.44, "HSE06": -0.61, "DD-PBE0": -0.91, "HISS": -1.08, "HSE06, relaxed": -0.65}, "(+1/0)": {"r²SCAN": -0.59, "HSE06": -0.63, "DD-PBE0": -0.93, "HISS": -1.29, "HSE06, relaxed": -0.65}, "(0/−1)": {"r²SCAN": -0.29, "HSE06": -0.6, "DD-PBE0": -0.89, "HISS": -0.88, "HSE06, relaxed": -0.65}}, "those_levels_over_the_valence_edge_eV": {"(+1/−1)": {"r²SCAN": 0.35, "HSE06": 1.27, "DD-PBE0": 1.64, "HISS": 1.67, "HSE06, relaxed": 1.31}, "(+1/0)": {"r²SCAN": 0.2, "HSE06": 1.26, "DD-PBE0": 1.62, "HISS": 1.47, "HSE06, relaxed": 1.31}, "(0/−1)": {"r²SCAN": 0.5, "HSE06": 1.28, "DD-PBE0": 1.66, "HISS": 1.87, "HSE06, relaxed": 1.31}}, "correlation_energy_U,_the_second_electron's_level_less_the_first's_eV": {"r²SCAN": 0.3, "HSE06": 0.03, "DD-PBE0": 0.04, "HISS": 0.4, "HSE06, relaxed": 0.0}, "stablest_of_these_charges_at_the_conduction_edge,_before_any_hop": {"r²SCAN": "−1", "HSE06": "−1", "DD-PBE0": "−1", "HISS": "−1", "HSE06, relaxed": "−1"}, "those_methods_agree_on_it": true, "formation_energy_of_this_site's_bare_vacancy,_before_any_settling_elsewhere,_by_charge_eV": {"+2": {"r²SCAN": 3.04, "HSE06": 3.13, "DD-PBE0": 3.74, "HISS": 4.29, "HSE06, relaxed": 3.15}, "0": {"r²SCAN": 3.36, "HSE06": 3.15, "DD-PBE0": 3.17, "HISS": 3.67, "HSE06, relaxed": 3.15}}, "energy_of_filling_it_from_½N₂,_with_electrons_at_the_conduction_edge_eV": {"from charge 0 to −1": {"r²SCAN": 0.93, "HSE06": 0.88, "DD-PBE0": 0.59, "HISS": 0.17, "HSE06, relaxed": 0.84}, "from charge +2 to −1": {"r²SCAN": 1.25, "HSE06": 0.91, "DD-PBE0": 0.01, "HISS": -0.45, "HSE06, relaxed": 0.84}}, "note_on_the_runs": "A run of rough relaxations has up to four, with the time of all and the steps of the longest.", "run_times": ["rough r²SCAN relaxations of a search, in our DFT code, 26 runs (162 atoms): 64 to 1,030 s each on 4 vCPUs (AMD EPYC, Intel Xeon).", "relaxations with a learned potential, and not DFT, 2 runs (162 atoms): 5 to 7 s each on one shared H100.", "r²SCAN relaxation and single point, in our DFT code, 3 runs (162 atoms): 220 to 306 s each on 8 vCPUs (AMD EPYC, Intel Xeon).", "single points in HSE06, DD-PBE0, HISS, with the search for lower states, in our DFT code, 3 runs (162 atoms): 38 to 97 s each on one H100.", "HSE06 relaxation and single point, in our DFT code, 3 runs (162 atoms): 22 to 47 s each on one H100.", "r²SCAN force constants by finite differences, in our DFT code, 3 runs (162 atoms): 237 to 888 s each on 8 vCPUs (AMD EPYC, Intel Xeon).", "the molecule N₂ in each method, with its modes, in our DFT code (2 atoms): 198 s on 8 vCPUs (Intel Xeon).", "the molecule O₂ in each method, in our DFT code (2 atoms): 44 s on one H200.", "rough r²SCAN relaxations of a search, in our DFT code (162 atoms): 11 s on one H200.", "r²SCAN relaxation and single point, in our DFT code (162 atoms): 11 s on one H200.", "single points in HSE06, DD-PBE0, HISS, with the search for lower states, in our DFT code (162 atoms): 60 s on one H200.", "HSE06 relaxation and single point, in our DFT code (162 atoms): 21 s on one H200.", "single points in r²SCAN, HSE06, DD-PBE0, HISS, with the search for lower states, in our DFT code (162 atoms): 129 s on one H200.", "single points in HSE06, with the search for lower states, in our DFT code (162 atoms): 36 s on one H200."]}